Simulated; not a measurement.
{"formula": "KSrTbBr6", "space_group": "P-31c", "property": "band gap", "method": {"name": "HSE06, without phonons or spin–orbit coupling", "program": "our DFT code"}, "notes": ["Real 4f levels can lie within the gap, and absorb light below it.", "The remaining notes are on the crystal's structure and ground state.", "Tb is calculated as trivalent, with its 4f electrons held in the core, so their moment and levels are left out. Its PAW file is pslibrary's, regenerated with an added f projector that was set by agreement with VASP."], "values": {"band_gap_eV": 5.65, "gap_type": "indirect", "valence_top_at": "Γ", "conduction_bottom_at": "M", "least_direct_gap_eV": 5.74, "least_direct_gap_at": "M"}, "structure": {"cell": {"a": 7.59, "c": 13.331}, "sites": [["K", "2b", 0, 0, 0], ["Sr", "2c", "1/3", "2/3", 0.25], ["Tb", "2d", "2/3", "1/3", 0.25], ["Br", "12i", 0.0229, 0.3745, 0.6283]], "relaxed_in": "r²SCAN+rVV10", "starting_structure": "a calculated one from the Alexandria database"}, "ground_state": {"method": "r²SCAN+rVV10", "program": "our DFT code", "energy_above_hull_meV_per_atom": 38, "band_gap_eV": 4.91, "magnetic_order_without_4f_moments": "none"}, "notes_on_the_results": {"on_the_method": {"known_error": "In our tests on ten ionic halides to which it gave 4 to 6 eV, HSE06 was 1.1 to 2.6 eV narrower than the measured band gap."}}, "run_times": {"this_property": ["Our DFT code, HSE06 single point with band energies (18 atoms, 12 k-points, bands at 3 k-points): 4.2 min on 16 vCPUs (Intel Xeon)."]}}